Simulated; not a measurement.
{"formula": "Sr12Ag6Al", "space_group": "Im-3", "property": "plasma frequency and Fermi velocity", "method": {"name": "r²SCAN", "program": "The DFT code and BoltzTraP2 26.3.1", "known_error": "In our tests on 28 metals, its plasma frequencies missed the measured ones by 13% in the median and were mostly too high, most of all in the magnets Fe and FeSn, at 1.7 and 2.6 times the measured."}, "notes": ["BoltzTraP2 interpolated the bands from 148 irreducible k-points. The sums over the Fermi surface are at 300 K, without spin–orbit coupling. The plasma frequency is Drude's, unscreened. All electrons are taken to have one mean free path λ, which isn't calculated. Correlations that make electrons heavier are left out."], "values": {"plasma_frequency_eV": 1.78, "rms_fermi_velocity_1e5_m_per_s": 2.41, "resistivity_times_mean_free_path_1e-16_ohm_m2": 40.5}, "structure": {"cell": {"a": 11.217}, "sites": [["Sr", "24g", 0, 0.181, 0.2945], ["Ag", "12e", 0.1234, 0, 0.5], ["Al", "2a", 0, 0, 0]], "relaxed_in": "r²SCAN", "starting_structure": "a calculated one from the Alexandria database"}, "ground_state": {"method": "r²SCAN", "program": "dft", "energy_above_hull_meV_per_atom": 45, "magnetic_order": "none"}, "notes_on_the_results": {"notes": ["On their own k-mesh, these sums have 0.78 states per eV and atom at the Fermi level."]}, "run_times": {"this_property": ["r²SCAN single point with band energies, 7 runs (19 atoms, 4×4×4 k-mesh): from 6 s (bands at 11 k-points) to 1.7 min (bands at 320 k-points) on 16 vCPUs, summing to 5.6 min.", "BoltzTraP2, band interpolation and Boltzmann transport, 4 runs (19 atoms): from 4 s (11 bands, 11 irreducible k-points) to 5 s (12 bands, 148 irreducible k-points) on 4 vCPUs (AMD EPYC), summing to 17 s.", "Together these used 91 vCPU-minutes."]}}